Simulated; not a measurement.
{"molecule": "MnBr(CO)3", "what": "The cross section and rate for the ionisation of bromotricarbonylmanganese by electrons, with its polarisability, in the gas", "formula": "C3BrMnO3", "ligands": {"CO": "carbonyl"}, "about": "Each species is calculated as one molecule in vacuum, in its lowest form found. Molecules are chosen to fill series, and some have never been made.", "series": ["The ions of MBr(CO)3, in the gas", "The ions of Mn(CO)3X, in the gas", "The ions of MnBr(CO)ₙ, in the gas"], "method": {"structure": "The lowest form found of the neutral, a singlet, from starts that the learned potential OrbMol-v2 proposed. It was relaxed in ωB97X-D3(BJ), in PySCF.", "cross_section": "The binary-encounter-Bethe (BEB) model of Kim and Rudd (Phys. Rev. A 50, 3954), a formula with no fitted constant, on the binding and kinetic energies of Hartree–Fock orbitals from PySCF 2.15.1. Those are in def2-TZVP. The level with the largest share (76%) of the orbital that ωB97X-D3(BJ)'s ion lacks is moved to ωB97M-V's vertical ionisation energy, as is any that lies above that, and the others keep Hartree–Fock's energies, which are often too deep. The rates depend strongly on those levels, so they're rougher than the peak. It's the total over all the ions that a collision gives, but leaves out excitation followed by autoionisation. Orbitals of like energies are listed together. Atoms beyond Ne have that basis uncontracted, and SBKJC core potentials, after Huo and Kim (Chem. Phys. Lett. 319, 576). Ionisation from those cores is left out.", "on_G₀W₀'s_levels": "The same sum, on ωB97X-D3(BJ)'s orbitals in that basis, with their binding energies from PySCF's G₀W₀ (density-fitted, by analytic continuation), and with no level moved. Each estimates a band of the photoelectron spectrum, without spin–orbit coupling, though beyond about 20 eV a real band often breaks up into satellites. Levels that DFT puts deeper than 40 eV only keep DFT's energies, and are marked so. A level's make-up is Löwdin's, in the free atoms' orbitals.", "dipole_and_polarisability": "ωB97M-V without its VV10 term, in PySCF, with all electrons in x2c-TZVPPall and diffuse functions. The polarisability is the electronic part alone, from the dipole in small static fields."}, "checks_against_measurements": ["On 1 measured peak cross section of a transition metal's compound, BEB on Hartree–Fock's levels is off by 0.30 Å² (2.0%), but that is too few to judge. BEB on G₀W₀'s levels is off by 9.7%.", "The rates, and the cross sections away from the peak, aren't checked.", "On 23 measured first photoelectron bands of transition metals' compounds (mostly closed shells), G₀W₀ is off by a mean of 0.25 eV (2.6%) and at most 0.7 eV, which passes the limit of 5% that was set beforehand. Their deeper levels aren't checked.", "On 16 measured polarisabilities (of hydrides, halides, three metallocenes and OsO4), ωB97M-V is off by a mean of 0.31 Å³ (3.6%), which passes the limit of 6% that was set beforehand, as do its trends. It had no case like this one, so this counts as unchecked."], "doubts": ["Some of these results are doubtful; see the notes after them."], "vertical_ionisation_energy_eV": {"ωB97M-V": 9.12, "PBE0-D3(BJ)": 9.14, "r²SCAN-D4": 9.26, "B2GP-PLYP-D3(BJ)": 9.88, "CCSD(T)": 9.34}, "Hartree–Fock_orbitals_[binding_eV,kinetic_eV,electrons]": [[10.4, 66.4, 2], [10.6, 29.2, 4], [12.7, 128.3, 4, "moved to the ionisation energy"], [13.2, 76.8, 2], [17.3, 57.4, 4], [18.1, 54.4, 6], [18.6, 52.7, 6], [19.9, 52.2, 2], [22.6, 71.5, 4], [23.4, 60.6, 2], [26.9, 14.3, 2], [41.9, 77.8, 6], [68.2, 93.2, 6], [106.0, 50.9, 2], [310.3, 436.1, 6], [562.9, 794.4, 6]], "BEB_cross_section_Å²": {"10 eV": 0.1, "12 eV": 0.792, "15 eV": 2.14, "20 eV": 4.32, "30 eV": 8.61, "50 eV": 12.8, "70 eV": 14.2, "100 eV": 14.4, "200 eV": 12.4, "500 eV": 7.8, "1000 eV": 4.88}, "its_peak": {"eV": 91, "Å²": 14.5}, "BEB_rate_coefficient_for_Maxwellian_electrons_m³_per_s": {"kT = 2 eV": {"value": 3.8e-16, "with_the_methods'_highest_and_lowest_ionisation_energies": [3.2e-16, 3.8e-16]}, "kT = 3 eV": {"value": 2.8e-15, "with_the_methods'_highest_and_lowest_ionisation_energies": [2.5e-15, 2.8e-15]}, "kT = 5 eV": {"value": 1.7e-14, "with_the_methods'_highest_and_lowest_ionisation_energies": [1.6e-14, 1.7e-14]}, "kT = 10 eV": {"value": 8.9e-14, "with_the_methods'_highest_and_lowest_ionisation_energies": [8.6e-14, 8.9e-14]}}, "on_G₀W₀'s_levels": {"G₀W₀_levels_[binding_eV,kinetic_eV,electrons,make-up]": [[9.4, 90.4, 6, "47% Mn 3d, 33% Br 4p"], [10.6, 61.7, 4, "58% Br 4p, 34% Mn 3d"], [11.8, 59.4, 2, "61% Br 4p, 32% Mn 3d"], [15.3, 64.7, 4, "31% O 2p, 27% C 2s"], [16.4, 55.3, 8, "63% O 2p, 28% C 2p"], [16.8, 53.2, 4, "57% O 2p, 34% C 2p"], [17.2, 55.6, 2, "50% O 2p, 28% C 2p"], [19.4, 71.9, 4, "54% O 2p, 20% O 2s"], [20.0, 57.5, 2, "31% C 2s, 29% O 2p"], [23.4, 14.5, 2, "92% Br 4s"], [35.4, 78.9, 6, "57% O 2s"], [59.3, 93.1, 6, "99% Mn 3p", "DFT's"], [92.0, 50.7, 2, "95% Mn 3s", "DFT's"], [283.6, 435.3, 6, "99% C 1s", "DFT's"], [525.9, 793.7, 6, "100% O 1s", "DFT's"]], "BEB_cross_section_Å²": {"10 eV": 0.134, "12 eV": 0.819, "15 eV": 2.1, "20 eV": 4.79, "30 eV": 9.64, "50 eV": 14.2, "70 eV": 15.8, "100 eV": 16.1, "200 eV": 13.8, "500 eV": 8.64, "1000 eV": 5.38}, "its_peak": {"eV": 91, "Å²": 16.1}, "BEB_rate_coefficient_for_Maxwellian_electrons_m³_per_s": {"kT = 2 eV": 4e-16, "kT = 3 eV": 3e-15, "kT = 5 eV": 1.9e-14, "kT = 10 eV": 9.8e-14}, "agreement": "Its first level, at 9.28 eV, is 2% above ωB97M-V's vertical ionisation energy without its spin–orbit shift. Its peak is 11% above that on Hartree–Fock's levels, and its rate at kT = 3 eV is 6% above theirs."}, "in_ωB97M-V": {"dipole_moment_D": 1.73, "mean_polarisability_Å³": 14.4}, "atoms_in_ωB97X-D3(BJ)_Å": "Mn 0.000 0.000 0.000; Br 0.987 -1.740 -1.049; C 0.489 1.740 -0.141; O 0.812 2.825 -0.241; C -0.105 0.151 1.802; O -0.160 0.226 2.935; C -1.747 0.454 -0.164; O -2.846 0.720 -0.280", "notes_on_the_results": {"doubts": ["The double hybrid lies 0.62 eV outside the other functionals' range for the vertical ionisation energy. Either side may be wrong, as where one determinant describes a species badly."]}, "run_times": ["ωB97X-D3(BJ) relaxations of a neutral species, with its vibrations, and its single points in four functionals and with spin–orbit coupling, and its ions at that structure, its Hartree–Fock orbitals and its dipole in small fields, in PySCF (8 atoms): 4,030 s on 8 vCPUs (AMD EPYC).", "ωB97X-D3(BJ) single points of a neutral and its cation, with the neutral's Hartree–Fock orbitals and G0W0 levels, in PySCF (8 atoms): 791 s on 8 vCPUs (AMD EPYC)."]}